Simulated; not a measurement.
{"material": "Hf0.5Zr0.5O2 with Y on 6.25% of the cation sites and compensating vacancies on 1.56% of the O sites, as a (111) film at +2% biaxial strain", "wanted": "its permittivity, stiffness and piezoelectric constants", "series": ["Hf0.5Zr0.5O2 with 2 X on cation sites and 1 anion vacancy, in a cell of 32 formula units, as a (111) film at +2% strain: the element X changes", "Hf0.5Zr0.5O2 with 2 Y on cation sites and 1 anion vacancy, in a cell of 32 formula units, as a (111) film: the strain changes", "Fluorite oxides with 2 Y on cation sites and 1 anion vacancy, in a cell of 32 formula units, as a (111) film at +2% strain: the host changes", "Hf0.5Zr0.5O2 with 2n Y on cation sites and n anion vacancies, in a cell of 32 formula units, as a (111) film at +2% strain: the number n changes"], "method": "Plane-wave PAW DFT in our DFT code, at 0 K, in a neutral periodic cell of 32 formula units, Hf15Zr15Y2O63, with a smooth cutoff centred at 570 eV (510 in HSE06). Structures were searched with the learned potential PET-MAD, and relaxed on the forces of r²SCAN+rVV10. The cations are in one fixed quasi-random arrangement. Vacancies and guest anions are on the lowest sites that a search of each stress-free phase found. The search for the tetragonal phase leans against forms in which Hf and Zr lose their eighth bond, so such a form can lie lower. The film is a bulk cell with no surfaces, whose plane is held at this strain from the same composition's stress-free polar phase (positive is tensile). It can stretch and shear out of that plane. The other phases are clamped to that plane, each in the lowest of the orientations that fit it best. One that wasn't found may last in an orientation that fits less well. Values in r²SCAN, PBEsol and LDA are each relaxed again in that functional, on its own lattice. Gaps are between the last filled and the first empty level on four k-points that include Γ, after a search for lower electronic states, and HSE06's are on the r²SCAN+rVV10 structures. Optical permittivities and Born charges are by perturbation theory, on k-points that our DFT code refines. The ions' harmonic response, the stiffness and the Berry phases are by finite differences on the k-point (¼, ¼, ¼).", "definitions": "Permittivities are relative and at fixed strain, stiffnesses are at fixed field, and piezoelectric constants are the proper ones. All are those of one domain, with no part from moving walls, hopping defects or a change of phase. Axes 1, 2 and 3 are x, y and z, which lie along or near each cell's a, b and c. In the polar phase a is the long axis, and c points along the polarisation as counted from the fluorite structure. The tetragonal phase has a cell like the fluorite's, and its fourfold axis is that of its largest shift, which is usually a. d33f is along the normal of the film, with the plane across it clamped. A mean is a third of the trace. Stiffnesses are the slopes of the stress in the strained state, and C13 is that of σ3. The effective polar frequency is that at which one vibration with all the Born charges' strength would give the ions' part of the permittivity. The shifts are means along axis 3, for a field or a strain along it, and linearity is tested only there. Coordinations are Hoppe's effective ones.", "known_errors": ["Mean errors of r²SCAN+rVV10 against measurements at room temperature, with marks that were set beforehand: monoclinic and polar fluorites' static permittivity, 17% on 4 values (mark 25%); bulk yttria-stabilised zirconia's static permittivity, 21% on 4 values (mark 20%) and 44% on 1 change with doping, which misses; doped tetragonal and cubic films' static permittivity, 41% on 6 values (mark 25%), which misses; yttria-stabilised zirconia's optical permittivity, 9% on 1 value (mark 10%).", "For HfO2 and its alloys alone, the sizes were off by these amounts: static permittivity −31 to +145% (8 values).", "For ZrO2 and its alloys alone, the sizes were off by these amounts: static permittivity −11 to +27% (6 values); optical permittivity +9% (1 value).", "Laboratories differ by up to about half on these permittivities. Stiffnesses, piezoelectric constants, strained films and uncompensated vacancies weren't checked against measurements.", "Against denser k-meshes, in one or two doped cells, the semilocal permittivities, stiffnesses and e33 moved by 0.2% at most, and the shears' e by under 2%, but the one k-point splits tetragonal HfO2's two equal principal values by up to 6%.", "In 16 polar cells VASP, along our DFT code's patterns of shifts, differed on average by 2.9% in the ions' part of ε33, 3.7% in e33 and 0.6% in C33.", "In 3 doped hafnias, the standard deviation between two or three quasi-random arrangements was 0 to 2% in the monoclinic phase's mean static permittivity, 1 to 5% in the polar one's, 18 to 39% in the tetragonal one's and 7 to 43% in e33.", "In 5 doped zirconias, the standard deviation between two or three quasi-random arrangements was 0 to 1% in the monoclinic phase's mean static permittivity, 1 to 10% in the polar one's, 2 to 7% in the tetragonal one's and 3 to 32% in e33."], "doubts": ["Some of these results are doubtful; see the notes after them."], "phases": {"polar orthorhombic (Pca2₁)": {"mean_static_permittivity": {"r²SCAN+rVV10": 26.1, "r²SCAN": 27.3, "PBEsol": 27.8, "LDA": 26.0}, "static_permittivity_normal_to_the_film": {"r²SCAN+rVV10": 24.7, "r²SCAN": 25.7, "PBEsol": 26.3, "LDA": 25.0}, "static_permittivity_11_22_33": {"r²SCAN+rVV10": [21.2, 27.2, 30.0], "r²SCAN": [21.6, 28.7, 31.7], "PBEsol": [22.6, 29.4, 31.5], "LDA": [21.4, 27.3, 29.2]}, "mean_optical_permittivity": {"r²SCAN+rVV10": 4.81, "r²SCAN": 4.78, "PBEsol": 5.23, "LDA": 5.23}, "e33_C_per_m2": {"r²SCAN+rVV10": -1.33, "r²SCAN": -1.33, "PBEsol": -1.23, "LDA": -1.25}, "e31_C_per_m2": {"r²SCAN+rVV10": -2.12, "r²SCAN": -2.7, "PBEsol": -2.05, "LDA": -1.31}, "e32_C_per_m2": {"r²SCAN+rVV10": -1.86, "r²SCAN": -1.99, "PBEsol": -1.77, "LDA": -1.57}, "e15_C_per_m2": {"r²SCAN+rVV10": -0.31, "r²SCAN": -0.42, "PBEsol": -0.32, "LDA": -0.15}, "e24_C_per_m2": {"r²SCAN+rVV10": 0.7, "r²SCAN": 0.68, "PBEsol": 0.76, "LDA": 0.81}, "d33f_pm_per_V": {"r²SCAN+rVV10": 0.12, "r²SCAN": 0.11, "PBEsol": 0.64, "LDA": 1.13}, "C11_C22_C33_GPa": {"r²SCAN+rVV10": [305, 368, 368], "r²SCAN": [267, 362, 365], "PBEsol": [293, 355, 355], "LDA": [341, 378, 373]}, "C23_C13_C12_GPa": {"r²SCAN+rVV10": [113, 84, 110], "r²SCAN": [109, 70, 93], "PBEsol": [111, 85, 108], "LDA": [122, 105, 132]}, "C44_C55_C66_GPa": {"r²SCAN+rVV10": [79, 59, 99], "r²SCAN": [76, 49, 93], "PBEsol": [73, 54, 93], "LDA": [78, 65, 102]}, "gap_eV": {"r²SCAN+rVV10": 3.84, "r²SCAN": 3.91, "PBEsol": 3.45, "LDA": 3.41, "HSE06": 4.95}, "lattice_constants_A": {"r²SCAN+rVV10": [5.302, 5.099, 5.125], "r²SCAN": [5.319, 5.111, 5.139], "PBEsol": [5.292, 5.093, 5.118], "LDA": [5.242, 5.055, 5.076]}, "what_explains_them_in_r²SCAN+rVV10": {"angles_deg": [91.4, 91.5, 91.4], "volume_per_cation_site_A3": 34.61, "density_g_per_cm3": 7.844, "by_element": {"Y": {"coordination": 6.4, "bond_A": 2.274, "bader_charge_e": 2.25, "mean_born_charge_e": 3.96, "shift_against_O_pm_per_MV_per_cm": 1.38, "shift_against_O_pm_per_percent_of_strain": -1.66}, "Hf": {"coordination": 6.6, "bond_A": 2.141, "bader_charge_e": 2.73, "mean_born_charge_e": 5.22, "shift_against_O_pm_per_MV_per_cm": 1.02, "shift_against_O_pm_per_percent_of_strain": -0.98}, "Zr": {"coordination": 6.5, "bond_A": 2.149, "bader_charge_e": 2.69, "mean_born_charge_e": 5.29, "shift_against_O_pm_per_MV_per_cm": 1.13, "shift_against_O_pm_per_percent_of_strain": -0.98}, "O": {"coordination": 3.3, "bond_A": 2.15, "bader_charge_e": -1.36, "mean_born_charge_e": -2.63}}, "mean_stress_in_the_plane_GPa": 6.3, "anions'_mean_polar_shift_A": 0.249, "vacancies'_and_guest_anions'_sites": [{"what": "anion vacancy", "bonded_sites": ["Hf", "Y", "Zr"], "nearest_dopant_A": 2.1}], "effective_polar_frequency_per_cm": 276, "ions'_part_of_the_permittivity_33": {"linear": 25.3, "between fields of ±1 MV/cm": 25.3}, "with_the_ions_clamped": {"e33_C_per_m2": 0.57, "C33_GPa": 413}, "ions'_part_of_e33_C_per_m2": {"linear": -1.9, "between strains of ±0.5%": -1.9}}}, "tetragonal (P4₂/nmc)": {"orientation": "It has its fourfold axis at about 55° to the film's normal.", "mean_static_permittivity": {"r²SCAN+rVV10": 35.8, "r²SCAN": 35.1, "PBEsol": 37.1, "LDA": 33.8}, "static_permittivity_normal_to_the_film": {"r²SCAN+rVV10": 26.2, "r²SCAN": 29.0, "PBEsol": 28.0, "LDA": 24.6}, "static_permittivity's_principal_values": {"r²SCAN+rVV10": [19.9, 31.1, 56.5], "r²SCAN": [20.1, 35.5, 49.6], "PBEsol": [21.1, 33.3, 56.9], "LDA": [21.5, 28.4, 51.5]}, "mean_optical_permittivity": {"r²SCAN+rVV10": 4.82, "r²SCAN": 4.79, "PBEsol": 5.24, "LDA": 5.25}, "gap_eV": {"r²SCAN+rVV10": 4.35, "r²SCAN": 4.36, "PBEsol": 3.82, "LDA": 3.92, "HSE06": 5.48}, "lattice_constants_A": {"r²SCAN+rVV10": [5.128, 5.106, 5.225], "r²SCAN": [5.139, 5.118, 5.245], "PBEsol": [5.12, 5.099, 5.214], "LDA": [5.08, 5.064, 5.158]}, "share_of_Hf_and_Zr_with_eight_bonds_of_those_that_vacancies_allow": {"r²SCAN+rVV10": 0.38, "r²SCAN": 0.3, "PBEsol": 0.38, "LDA": 0.42}, "what_explains_them_in_r²SCAN+rVV10": {"angles_deg": [90.2, 92.3, 93.3], "volume_per_cation_site_A3": 34.12, "density_g_per_cm3": 7.956, "by_element": {"Y": {"coordination": 7.3, "bond_A": 2.322, "bader_charge_e": 2.26, "mean_born_charge_e": 3.96, "shift_against_O_pm_per_MV_per_cm": 0.6}, "Hf": {"coordination": 6.3, "bond_A": 2.126, "bader_charge_e": 2.73, "mean_born_charge_e": 5.18, "shift_against_O_pm_per_MV_per_cm": 0.62}, "Zr": {"coordination": 6.5, "bond_A": 2.151, "bader_charge_e": 2.69, "mean_born_charge_e": 5.32, "shift_against_O_pm_per_MV_per_cm": 0.58}, "O": {"coordination": 3.3, "bond_A": 2.147, "bader_charge_e": -1.36, "mean_born_charge_e": -2.63}}, "mean_stress_in_the_plane_GPa": 3.3, "anions'_mean_tetragonal_shift_along_a_b_c_A": [0.01, 0.04, 0.28], "vacancies'_and_guest_anions'_sites": [{"what": "anion vacancy", "bonded_sites": ["Hf", "Hf", "Zr", "Zr"], "nearest_dopant_A": 4.1}], "effective_polar_frequency_per_cm": 229, "ions'_part_of_the_permittivity_33": {"linear": 15.4, "between fields of ±1 MV/cm": 15.4}}}, "monoclinic (P2₁/c)": {"orientation": "It has its long axis (when stress-free) at about 55° to the film's normal, its twofold axis at about 55° to the film's normal and the normal within its obtuse angle.", "mean_static_permittivity": {"r²SCAN+rVV10": 19.3, "r²SCAN": 19.6, "PBEsol": 20.1, "LDA": 19.1}, "static_permittivity_normal_to_the_film": {"r²SCAN+rVV10": 19.8, "r²SCAN": 20.1, "PBEsol": 20.6, "LDA": 19.5}, "static_permittivity's_principal_values": {"r²SCAN+rVV10": [16.6, 20.3, 20.8], "r²SCAN": [16.6, 20.8, 21.4], "PBEsol": [17.1, 21.4, 21.9], "LDA": [16.5, 20.2, 20.7]}, "mean_optical_permittivity": {"r²SCAN+rVV10": 4.78, "r²SCAN": 4.75, "PBEsol": 5.19, "LDA": 5.2}, "gap_eV": {"r²SCAN+rVV10": 4.1, "r²SCAN": 4.22, "PBEsol": 3.68, "LDA": 3.59, "HSE06": 5.24}, "lattice_constants_A": {"r²SCAN+rVV10": [5.135, 5.327, 4.985], "r²SCAN": [5.157, 5.336, 4.998], "PBEsol": [5.129, 5.323, 4.973], "LDA": [5.079, 5.287, 4.933]}, "what_explains_them_in_r²SCAN+rVV10": {"angles_deg": [90.4, 95.1, 90.7], "volume_per_cation_site_A3": 33.95, "density_g_per_cm3": 7.996, "by_element": {"Y": {"coordination": 6.8, "bond_A": 2.263, "bader_charge_e": 2.24, "mean_born_charge_e": 3.93, "shift_against_O_pm_per_MV_per_cm": 0.44}, "Hf": {"coordination": 6.6, "bond_A": 2.121, "bader_charge_e": 2.71, "mean_born_charge_e": 5.15, "shift_against_O_pm_per_MV_per_cm": 0.55}, "Zr": {"coordination": 6.6, "bond_A": 2.135, "bader_charge_e": 2.67, "mean_born_charge_e": 5.24, "shift_against_O_pm_per_MV_per_cm": 0.6}, "O": {"coordination": 3.4, "bond_A": 2.131, "bader_charge_e": -1.35, "mean_born_charge_e": -2.6}}, "mean_stress_in_the_plane_GPa": -2.7, "vacancies'_and_guest_anions'_sites": [{"what": "anion vacancy", "bonded_sites": ["Hf", "Hf", "Zr"], "nearest_dopant_A": 3.5}], "effective_polar_frequency_per_cm": 338, "ions'_part_of_the_permittivity_33": {"linear": 15.4, "between fields of ±1 MV/cm": 15.4}}}}, "changes": {"from": "Hf0.5Zr0.5O2 with Y on 6.25% of the cation sites and compensating vacancies on 1.56% of the O sites, as a (111) film at 0% biaxial strain", "the polar phase's static permittivity normal to the film": {"r²SCAN+rVV10": 2.1, "r²SCAN": 2.4, "PBEsol": 2.4, "LDA": 2.4, "methods_agree_on_the_sign": "yes"}, "the polar phase's e33, in C/m²": {"r²SCAN+rVV10": 0.02, "r²SCAN": -0.15, "PBEsol": 0.02, "LDA": 0.19, "methods_agree_on_the_sign": "no"}, "the polar phase's d33 with its plane clamped, in pm/V": {"r²SCAN+rVV10": 2.1, "r²SCAN": 2.18, "PBEsol": 2.43, "LDA": 2.63, "methods_agree_on_the_sign": "yes"}, "the tetragonal phase's static permittivity normal to the film, with its fourfold axis at about 55° to the film's normal": {"r²SCAN+rVV10": -18.7, "r²SCAN": -13.5, "PBEsol": -15.1, "LDA": -12.6, "methods_agree_on_the_sign": "yes"}}, "r²SCAN+rVV10_structure_of_the_polar_phase": {"cell_A": [[10.602, -0.116, -0.137], [-0.133, 10.197, -0.137], [-0.133, -0.116, 10.249]], "fractional_positions": {"Y": "0.9871 0.9930 0.9971; 0.7664 0.4879 0.7418", "Hf": "0.9848 0.9894 0.5021; 0.0188 0.7578 0.2481; 0.9846 0.4898 0.4966; 0.0151 0.2591 0.7496; 0.7367 0.7583 0.4999; 0.7350 0.2550 0.4983; 0.4938 0.7596 0.7373; 0.5132 0.7571 0.2479; 0.4862 0.4889 0.0041; 0.4881 0.4877 0.5052; 0.5152 0.2555 0.7494; 0.2669 0.9948 0.2487; 0.2356 0.7567 0.0010; 0.2336 0.7596 0.4986; 0.2336 0.2611 0.0045", "Zr": "0.0166 0.7532 0.7460; 0.9853 0.4900 0.0003; 0.0152 0.2582 0.2477; 0.7654 0.9919 0.7452; 0.7682 0.9965 0.2570; 0.7394 0.7676 0.0176; 0.7656 0.4946 0.2514; 0.7364 0.2575 0.0022; 0.4840 0.9895 0.9975; 0.4837 0.9923 0.4979; 0.5141 0.2580 0.2480; 0.2597 0.9961 0.7516; 0.2693 0.4913 0.7531; 0.2684 0.4952 0.2536; 0.2340 0.2568 0.5011", "O": "0.8495 0.8508 0.8715; 0.8855 0.8560 0.6248; 0.8638 0.8579 0.3788; 0.8816 0.8539 0.1342; 0.9327 0.5981 0.8282; 0.8290 0.5965 0.5593; 0.9369 0.5921 0.3179; 0.8138 0.5915 0.0639; 0.8705 0.3470 0.8762; 0.8880 0.3543 0.6206; 0.8603 0.3591 0.3746; 0.8862 0.3642 0.1273; 0.9292 0.0916 0.8069; 0.8145 0.0863 0.5642; 0.9357 0.0941 0.3286; 0.8155 0.1000 0.0850; 0.6063 0.8558 0.8760; 0.6286 0.8863 0.6246; 0.6116 0.8892 0.3767; 0.6345 0.8988 0.1280; 0.5907 0.6413 0.6047; 0.6826 0.6602 0.3244; 0.5740 0.6558 0.0783; 0.6115 0.3907 0.8764; 0.6301 0.3790 0.6178; 0.6136 0.3948 0.3746; 0.6350 0.3926 0.1249; 0.6769 0.1486 0.8282; 0.5711 0.1512 0.5783; 0.6792 0.1582 0.3249; 0.5658 0.1583 0.0731; 0.3569 0.8582 0.8707; 0.3794 0.8630 0.6197; 0.3601 0.8586 0.3703; 0.3888 0.8587 0.1220; 0.4473 0.5947 0.8328; 0.3342 0.6053 0.5852; 0.4368 0.5987 0.3361; 0.3246 0.5964 0.0786; 0.3641 0.3578 0.8769; 0.3877 0.3601 0.6277; 0.3642 0.3619 0.3789; 0.3852 0.3597 0.1273; 0.4322 0.0902 0.8228; 0.3183 0.0961 0.5752; 0.4330 0.0945 0.3253; 0.3186 0.0925 0.0732; 0.1163 0.8830 0.8695; 0.1342 0.8934 0.6205; 0.1130 0.8931 0.3760; 0.1422 0.8871 0.1285; 0.1869 0.6518 0.8258; 0.0778 0.6541 0.5724; 0.1834 0.6579 0.3250; 0.0701 0.6597 0.0733; 0.1167 0.3924 0.8770; 0.1373 0.3945 0.6262; 0.1137 0.3927 0.3760; 0.1384 0.4010 0.1262; 0.1781 0.1567 0.8292; 0.0695 0.1576 0.5752; 0.1841 0.1574 0.3232; 0.0741 0.1708 0.0782"}}, "notes_on_the_results": {"doubts": ["In every method the tetragonal cell has distorted with the cell's own period, and only 30 to 42% of the Hf and Zr that could have eight bonds keep them. That can halve its permittivity."]}, "run_times": ["one phase's search with PET-MAD, and its r²SCAN+rVV10 relaxations in our DFT code, 3 runs (95 atoms): 742 to 1,183 s each on 4 vCPUs (AMD EPYC).", "one phase's search with PET-MAD, and its r²SCAN+rVV10 relaxations in our DFT code, 3 runs (95 atoms): 990 to 1,375 s each on 8 vCPUs (AMD EPYC).", "one phase's r²SCAN+rVV10 relaxations in our DFT code as a clamped film, with starts and steps from PET-MAD, 3 runs (95 atoms): 155 to 435 s each on 8 vCPUs (AMD EPYC, Intel Xeon).", "r²SCAN+rVV10 relaxations and responses to fields and strains, for 3 phases, in our DFT code (95 atoms): 3,022 s on 16 vCPUs (AMD EPYC).", "the phases relaxed again in r²SCAN, in our DFT code, with steps from PET-MAD (95 atoms): 530 s on 8 vCPUs (Intel Xeon).", "r²SCAN relaxations and responses to fields and strains, for 3 phases, in our DFT code (95 atoms): 1,406 s on 16 vCPUs (AMD EPYC).", "the phases relaxed again in PBEsol, in our DFT code, with steps from PET-MAD (95 atoms): 856 s on 8 vCPUs (Intel Xeon).", "PBEsol relaxations and responses to fields and strains, for 3 phases, in our DFT code (95 atoms): 1,409 s on 16 vCPUs (AMD EPYC).", "the phases relaxed again in LDA, in our DFT code, with steps from PET-MAD (95 atoms): 537 s on 8 vCPUs (Intel Xeon).", "LDA relaxations and responses to fields and strains, for 3 phases, in our DFT code (95 atoms): 1,122 s on 16 vCPUs (AMD EPYC).", "HSE06 single points in our DFT code, with a search for lower electronic states (95 atoms): 1,912 s on 16 vCPUs (Intel Xeon Platinum 8375C)."]}